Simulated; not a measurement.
{"formula": "ScAs3O9", "space_group": "Cc", "property": "lattice thermal conductivity", "of": {"temperature_K": 300}, "method": {"name": "the phonons' Boltzmann equation with three-phonon, four-phonon and isotope scattering, and wave-like tunnelling between branches, on forces from r²SCAN", "program": "The DFT code, phono3py 4.13 and FourPhonon 1.3, with our own scripts for the force constants", "known_error": "In our test of r²SCAN near 300 K on 44 crystals that are bonded in three dimensions, it lay typically 13% above single crystals' measured values and 50% above polycrystals', and one in ten was off by a factor of 2."}, "notes": ["The crystal is taken as perfectly ordered, and any mixing of its elements on one kind of site, as in a solid solution, would usually lower the conductivity, and greatly if their masses differ widely.", "The conductivity is a mean over directions, for the perfect lattice as it is at 0 K, whether or not that survives to this temperature.", "The force constants were fitted to the forces in 142 randomly displaced supercells, with Born charges found by perturbation theory with r²SCAN.", "The strongest bonds set the cubic forces' share, which says little of a loosely held atom.", "The carriers' medians are weighted by the heat that each mode carries, and that of the free path needn't be the product of the other two. These medians follow whichever modes still carry the heat, so more scattering can raise them.", "Branches are counted from the lowest at each wavevector.", "The phonons' mesh has 210 wavevectors, and a listed mode's share of the heat is that of all its equivalent wavevectors together. The modes nearest Γ also stand for the longer waves that the mesh misses, so their shares, and those of the lowest frequencies, depend on the mesh. The four-phonon rates are sampled at random, so the lifetime and share of a mode that is scattered mostly that way can be far off.", "Tunnelling between branches is in the conductivity, and is left out of the shares of the heat and of the medians.", "An element's sites are numbered in the order in which the structure lists them.", "Wavevectors q are in the reciprocal axes of the conventional cell.", "The remaining notes are on the crystal's structure and ground state.", "The gap in r²SCAN is typically 20 to 30% too narrow, by our tests."], "structure": {"cell": {"a": 14.098, "b": 6.803, "c": 10.083, "beta": 127.53}, "sites": [["Sc", "4a", 0, 0.2323, 0], ["As", "4a", 0.1373, 0.107, 0.8233], ["As", "4a", 0.2382, 0.4435, 0.7203], ["As", "4a", 0.3606, 0.0791, 0.6731], ["O", "4a", 0.0259, 0.1107, 0.8338], ["O", "4a", 0.1296, 0.0526, 0.1952], ["O", "4a", 0.1483, 0.3425, 0.7673], ["O", "4a", 0.1521, 0.3935, 0.0761], ["O", "4a", 0.2519, 0.2579, 0.6124], ["O", "4a", 0.2784, 0.0954, 0.0162], ["O", "4a", 0.3664, 0.488, 0.3941], ["O", "4a", 0.4019, 0.0255, 0.3474], ["O", "4a", 0.4621, 0.1721, 0.6605]], "relaxed_in": "r²SCAN", "starting_structure": "a calculated one from the Alexandria database"}, "values": {"conductivity_W_per_m_K": 1.9, "conductivity_by_axis_W_per_m_K": {"a": 2.0, "b": 2.0, "c": 1.8}, "principal_conductivities_W_per_m_K": [1.6, 2.0, 2.0], "isotopically_pure_conductivity_W_per_m_K": 1.9, "conductivity_in_100_nm_grains_W_per_m_K": 1.5, "conductivity_by_axis_within_one_100_nm_grain_W_per_m_K": {"a": 1.6, "b": 1.5, "c": 1.4}, "frequency_below_which_heat_is_carried_in_100_nm_grains_cm-1": {"50%": 44, "90%": 212}, "percent_of_heat_by_the_lowest_three_branches_in_100_nm_grains": 65, "lattice_thermal_diffusivity_mm2_per_s": 0.93, "isochoric_heat_capacity_MJ_per_m3_K": 2.01, "heat_carriers": {"median_free_path_nm": 33, "median_speed_km_per_s": 2.3, "median_lifetime_ps": 12, "percent_of_heat_capacity_that_carries_half_the_heat": 0.38}, "frequency_below_which_heat_is_carried_cm-1": {"50%": 40, "90%": 158}, "percent_of_heat_by_frequency_cm-1": {"0 to 50": 68, "50 to 100": 17, "100 to 150": 5, "150 to 200": 3, "200 to 250": 2, "250 to 300": 2, "over 300": 4}, "percent_of_heat_by_branch": {"1": 27, "2": 24, "3": 23, "4": 3, "5": 2, "6": 2, "7 to 78": 19}, "modes_that_carry_the_most_heat": [{"branch": 3, "at": "q = (0, 1/7, 0)", "equivalent_wavevectors": 2, "frequency_cm-1": 33, "speed_km_per_s": 4.4, "lifetime_ps": 24, "percent_of_heat": 5.4}, {"branch": 1, "at": "q = (1/3, 0, −1/5)", "equivalent_wavevectors": 2, "frequency_cm-1": 20, "speed_km_per_s": 2.4, "lifetime_ps": 57, "percent_of_heat": 4.6}, {"branch": 3, "at": "q = (1/3, 0, −1/5)", "equivalent_wavevectors": 2, "frequency_cm-1": 41, "speed_km_per_s": 4.4, "lifetime_ps": 17, "percent_of_heat": 4.5}, {"branch": 2, "at": "q = (0, 0, 1/5)", "equivalent_wavevectors": 2, "frequency_cm-1": 24, "speed_km_per_s": 2.8, "lifetime_ps": 33, "percent_of_heat": 3.7}, {"branch": 2, "at": "q = (0, 1/7, 0)", "equivalent_wavevectors": 2, "frequency_cm-1": 24, "speed_km_per_s": 3.3, "lifetime_ps": 29, "percent_of_heat": 3.7}, {"branch": 3, "at": "q = (0, 0, 1/5)", "equivalent_wavevectors": 2, "frequency_cm-1": 31, "speed_km_per_s": 3.5, "lifetime_ps": 20, "percent_of_heat": 3.6}, {"branch": 1, "at": "q = (0, 1/7, 1/5)", "equivalent_wavevectors": 4, "frequency_cm-1": 25, "speed_km_per_s": 2.2, "lifetime_ps": 32, "percent_of_heat": 3.5}, {"branch": 3, "at": "q = (1/3, 0, 0)", "equivalent_wavevectors": 2, "frequency_cm-1": 41, "speed_km_per_s": 3.8, "lifetime_ps": 16, "percent_of_heat": 3.4}], "heat_capacity_weighted_anharmonic_linewidth_percent_of_frequency": 2.8, "cubic_forces_at_classical_thermal_displacements_percent_of_harmonic": 16, "four_phonon_percent_of_heat_carrying_phonons_scattering": 30, "tunnelling_percent_of_conductivity": 25}, "ground_state": {"method": "r²SCAN", "program": "dft", "energy_above_hull_meV_per_atom": 20, "magnetic_order": "none"}, "notes_on_the_results": {"notes": ["The direction of the lowest principal value lies 6° from the normal to a and b.", "The conductivity would be 37% higher without four-phonon scattering, and unchanged in the relaxation-time approximation.", "Our own correction for the longest sound waves, which phono3py's mesh samples poorly, gives 16% of the conductivity.", "The grains' walls are taken to scatter every phonon. The conductivity in grains includes 0.47 W/(m K) of tunnelling, which was calculated again with the walls' scattering added to the modes' widths. The values by axis within one grain include tunnelling.", "Tunnelling isn't calculated again for the mean values without four-phonon scattering and with one isotope of each element, but is held at 0.46 W/(m K).", "By the fitted force constants, the lowest optical mode at Γ is 63 cm⁻¹, with 63% of its kinetic energy on O (13% on O1 and 13% on O6) and 32% on As (23% on As2); and the lowest mode of the waves that double the cell, at q = (0, 0, 1/2), is 45 cm⁻¹, with 49% of its kinetic energy on As (21% on As2 and 14% on As1) and 44% on O. A mode can be low because its atoms are heavy, so these shares needn't show which atom is held most loosely.", "A separate calculation of its harmonic spectrum, by frozen waves, found no imaginary mode at its own wavevectors."]}, "run_times": {"this_property": ["Drawing of randomly displaced supercells: 5 s on 4 vCPUs (Intel Xeon).", "r²SCAN single point, 144 runs: from 6 s (104 atoms, 2 k-points) to 36 s (130 atoms, 4 k-points) on 16 vCPUs, summing to 31 min.", "r²SCAN single point, 2 runs (78 atoms, 2 k-points): 14 s each on 4 vCPUs (AMD EPYC).", "r²SCAN DFPT permittivity and Born charges with their ground state (26 atoms, 30 k-points, further k-points of its own for the field's response): 19 s on 16 vCPUs (AMD EPYC).", "phono3py and FourPhonon, phonon Boltzmann transport with three-phonon scattering and randomly sampled four-phonon processes, after a fit of force constants to given forces (26 atoms, 210 three-phonon q-points): 23 min on 16 vCPUs (Intel Xeon).", "Together these used 15 vCPU-hours."]}}